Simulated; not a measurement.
{"formula": "TiZnGa2", "space_group": "P4/mmm", "property": "plasma frequency and Fermi velocity", "method": {"name": "r²SCAN", "program": "The DFT code and BoltzTraP2 26.3.1", "known_error": "In our tests on 28 metals, its plasma frequencies missed the measured ones by 13% in the median and were mostly too high, most of all in the magnets Fe and FeSn, at 1.7 and 2.6 times the measured."}, "notes": ["BoltzTraP2 interpolated the bands from 320 irreducible k-points. The sums over the Fermi surface are at 300 K, without spin–orbit coupling. The plasma frequency is Drude's, unscreened. All electrons are taken to have one mean free path λ, which isn't calculated. Correlations that make electrons heavier are left out."], "values": {"plasma_frequency_eV": 5.36, "rms_fermi_velocity_1e5_m_per_s": 7.86, "resistivity_times_mean_free_path_1e-16_ohm_m2": 14.3, "lowest_plasma_frequency_eV": 5.26, "highest_plasma_frequency_eV": 5.55, "resistivity_times_mean_free_path_along_best_axis_1e-16_ohm_m2": 13.8, "resistivity_times_mean_free_path_along_worst_axis_1e-16_ohm_m2": 14.5}, "structure": {"cell": {"a": 3.929, "c": 3.847}, "sites": [["Ti", "1a", 0, 0, 0], ["Zn", "1c", 0.5, 0.5, 0], ["Ga", "2e", 0, 0.5, 0.5]], "relaxed_in": "r²SCAN", "starting_structure": "a calculated one from the Materials Project"}, "ground_state": {"method": "r²SCAN", "program": "dft", "energy_above_hull_meV_per_atom": 0, "magnetic_order": "none"}, "notes_on_the_results": {"notes": ["The plasma frequency is 5.26 eV in the ab plane and 5.55 along c, with a root mean square of 5.36. On their own k-mesh, these sums have 0.26 states per eV and atom at the Fermi level.", "The resistivity times λ is 14.5 × 10⁻¹⁶ Ω m² in the ab plane and 13.8 along c, with a harmonic mean of 14.3."]}, "run_times": {"this_property": ["r²SCAN single point with band energies, 3 runs (4 atoms, 686 k-points): from 7 s (bands at 128 k-points) to 10 s (bands at 320 k-points) on 4 vCPUs (AMD EPYC), summing to 26 s.", "BoltzTraP2, band interpolation and Boltzmann transport, 2 runs (4 atoms, 2 bands): 7 s (128 irreducible k-points) and 7 s (320 irreducible k-points) on 4 vCPUs (Intel Xeon).", "Together these used 2.7 vCPU-minutes."]}}